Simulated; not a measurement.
{"formula": "Y3BiO7", "space_group": "P-1", "property": "point defect", "of": {"defect": "O vacancy", "site": ["O", "2i", 0.4545, 0.3624, 0.6555]}, "method": {"name": "DD-RSH-CAM supercell at one k-point, with the atoms held where r²SCAN left them after a search in PBEsol, and corrected for its size", "program": "VASP 6.6.1, with our DFT code for the band gap and the permittivities, and pydefect 0.10.1 for the correction", "known_error": "Seven anion vacancies' levels were 0.2 eV from measured ones on average."}, "notes": ["In our tests on nine oxides of Zn, Cd or main-group metals, DD-RSH-CAM's gap was always wider than the measured one, by 0.7 eV on average. So this gap may be too wide, and levels may lie nearer one edge or both than is given.", "The remaining notes are on the crystal's structure and ground state.", "The gap in r²SCAN is typically 20 to 30% too narrow, by our tests."], "caution": "Some of these results are doubtful; see the notes after them.", "structure": {"cell": {"a": 6.497, "b": 6.488, "c": 7.643, "alpha": 73.1, "beta": 89.69, "gamma": 81.3}, "sites": [["Y", "2i", 0.2651, 0.4768, 0.3869], ["Y", "2i", 0.271, 0.4629, 0.8827], ["Y", "2i", 0.462, 0.9944, 0.2516], ["Bi", "1a", 0, 0, 0], ["Bi", "1b", 0, 0, 0.5], ["O", "2i", 0.0672, 0.6517, 0.6206], ["O", "2i", 0.0741, 0.6708, 0.0366], ["O", "2i", 0.1209, 0.9013, 0.2754], ["O", "2i", 0.2964, 0.0712, 0.5145], ["O", "2i", 0.2996, 0.0759, 0.9517], ["O", "2i", 0.4436, 0.3515, 0.1671], ["O", "2i", 0.4545, 0.3624, 0.6555]], "relaxed_in": "r²SCAN", "starting_structure": "a guess, made by putting other elements into another crystal's structure, and relaxing or resizing it with learned potentials"}, "values": {"host_band_gap_eV": 4.2, "stable_charges": [2, 0], "further_charges_may_be_stable": true, "transition_levels": [{"charges": "+2/0", "above_valence_band_eV": 2.51, "below_conduction_band_eV": 1.69}]}, "ground_state": {"method": "r²SCAN", "program": "our DFT code", "energy_above_hull_meV_per_atom": 0, "magnetic_order": "none"}, "notes_on_the_results": {"notes": ["Charges from +2 to 0 were calculated, in a supercell of 66 atoms whose images lie 9.9 Å apart. There, at one mean-value k-point, away from Γ, VASP relaxed eight defect structures with PBEsol, and then, with r²SCAN, the best at each charge that the defect held. A relaxation stops, often at its first step in the second functional, once it is predicted to gain under 4 meV more in the first or 8 meV in the second, and that gain is counted. One that runs out of steps may have up to 50 meV left. The size correction (after Kumagai and Oba) uses a static permittivity of 15 to 21 by axis. Of three sites it is on the one that is lowest at a charge of +2, by 0.03 and 0.99 eV in PBEsol. Its other charges were started only there, and on another site its levels may differ. Of the seven sites that O has, only three were calculated.", "VASP then ran DD-RSH-CAM on three of the defect's structures and on the perfect cell, with the atoms held. Those are the states that were stable in r²SCAN or might become so, and the hybrid hasn't tested any other charge. The valence-band top is the perfect cell's highest level, moved by r²SCAN's step from its k-point to the true top, and the gap of 4.2 eV is DD-RSH-CAM's by our DFT code. These values leave out spin–orbit coupling, which widens the ground state's gap by 0.04 eV. DD-RSH-CAM's share of exact exchange falls from 100% at short range to 22% at long range, which is the inverse of the crystal's electronic permittivity, and is half way between at 0.3 Å.", "As the Fermi level rises through the gap, the defect's charge goes from +2 to 0. (+2/0) lies 2.51 eV above the valence-band top and 1.69 eV below the conduction-band bottom. It takes more than one electron at once (negative U), and there the charge +1 lies 0.23 eV higher. No negative state was found to be stable in the gap.", "Counting from the valence-band top, the study from r²SCAN's energies, in HSE06's gap of 3.0 eV, has (+2/0) at 1.87 eV. That puts (+2/0) 1.17 eV below HSE06's conduction-band bottom.", "At a charge of +2, its 4 nearest Y (at first 2.20 to 2.29 Å away) move by 0.1 to 0.4 Å outwards, and its nearest O (at first 2.65 Å away) moves about 0.3 Å inwards. At a charge of 0, its 4 nearest Y (at first 2.20 to 2.29 Å away) move by 0.1 to 0.4 Å outwards, and its nearest O (at first 2.65 Å away) moves about 0.25 Å inwards.", "No run was made at a negative charge, since the search stops where PBEsol shows no level of the defect's own for more electrons, so such a state isn't ruled out.", "The remaining notes are on the crystal's structure and ground state.", "Learned potentials relaxed some other structures of this formula and put them higher, and DFT didn't calculate them, so one may still be lower."]}, "run_times": {"this_property": ["Our DFT code, r²SCAN DFPT permittivity and Born charges with their ground state (22 atoms, 60 k-points, further k-points of its own for the field's response): 56 s on 16 vCPUs (AMD EPYC).", "Our DFT code, RPA@r²SCAN dielectric matrix at one q-point with its ground state (22 atoms, 2 k-points, 1,270 empty bands, 150 eV screening cutoff): 38 s on 16 vCPUs (AMD EPYC).", "Our DFT code, DD-RSH-CAM single point (22 atoms, 36 k-points): 3.6 min on 16 vCPUs (AMD EPYC).", "Our DFT code, DD-RSH-CAM's screened stand-in single point with band energies (22 atoms, 36 k-points, bands at 1 k-point): 4.1 min on 16 vCPUs (AMD EPYC).", "Our DFT code, r²SCAN single point (22 atoms, 36 k-points): 11 s on 4 vCPUs (AMD EPYC).", "Our DFT code, HSE06 single point with band energies (22 atoms, 36 k-points, bands at 1 k-point): 3.3 min on 16 vCPUs (AMD EPYC).", "Our DFT code, r²SCAN single point with band energies (22 atoms, 75 k-points, bands at 4 k-points): 8 s on 16 vCPUs (AMD EPYC).", "Our DFT code, r²SCAN DFPT Γ-point phonons, permittivity and Born charges with their ground state (22 atoms, 60 k-points, further k-points of its own for the field's response): 93 s on 16 vCPUs (AMD EPYC).", "pydefect, finite-size charge corrections, 10 runs: 2 to 3 s each on 4 vCPUs, summing to 26 s.", "Its runs, timed or not, include those on the perfect crystal, and the semilocal search for the defect's structures."]}}